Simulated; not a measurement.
{"formula": "CoGeIrO6", "space_group": "P-31c", "property": "electric field gradients and quadrupole couplings", "method": {"name": "r²SCAN+U (U = 2.3 eV on Co)", "program": "dft", "known_error": "These runs use the DFT code's usual PAW data, as the ground state did."}, "notes": ["The gradients are for atoms at rest. Vzz is the tensor's principal value of largest size. A coupling is the size of eQVzz/h, for the isotope's tabulated quadrupole moment Q (Stone, IAEA, INDC(NDS)-0833, 2021).", "Spin–orbit coupling is left out, which can move the gradients at and beside Ir. In our tests it moved some heavy elements' by next to nothing, and Bi's in Bi₂Se₃ by over half.", "The gradient at Ir depends on how its open d shell is filled, which spin–orbit coupling, left out here, can change. In our tests on four salts of Fe with nearly degenerate d orbitals, the splittings were mostly 1.6 to 3 times too large.", "The remaining notes are on the crystal's structure and ground state.", "The magnetic orders were compared without spin–orbit coupling, which is strong on Ir, and can change which is lowest.", "r²SCAN+U can choose the wrong magnetic order, or give one to a crystal that really has none."], "caution": "The crystal's structure or ground state is in some doubt; see the notes after the results.", "structure": {"cell": {"a": 4.986, "c": 8.716}, "sites": [["Co", "2b", 0, 0, 0], ["Ge", "2c", "1/3", "2/3", 0.25], ["Ir", "2d", "2/3", "1/3", 0.25], ["O", "12i", 0.0059, 0.3561, 0.1329]], "relaxed_in": "r²SCAN+U (U = 2.3 eV on Co)", "starting_structure": "a calculated one from the Alexandria database"}, "values": {"sites": {"Co": {"Vzz_1e21_V_per_m2": 9.04, "asymmetry": 0.41, "isotope": "59Co", "quadrupole_coupling_size_MHz": 91.8, "highest_NQR_line_MHz": 19.3}, "Ge": {"Vzz_1e21_V_per_m2": 2.13, "asymmetry": 0.55, "isotope": "73Ge", "quadrupole_coupling_size_MHz": 10.1, "highest_NQR_line_MHz": 1.64}, "Ir": {"Vzz_1e21_V_per_m2": 7.69, "asymmetry": 0.1, "Vzz_axis": "at 55° to its shortest bond (to O)", "isotope": "191Ir", "quadrupole_coupling_size_MHz": 152, "highest_NQR_line_MHz": 75.9}, "O": {"Vzz_1e21_V_per_m2": -6.69, "asymmetry": 0.58, "isotope": "17O", "quadrupole_coupling_size_MHz": 4.14, "highest_NQR_line_MHz": 1.17}}}, "ground_state": {"method": "r²SCAN+U", "program": "dft", "energy_above_hull_meV_per_atom": 89, "magnetic_order": "antiferromagnetic", "kind_of_order_is_decided_in_this_method": false}, "notes_on_the_results": {"notes": ["By Löwdin's projections in the DFT code, Ir's d orbitals hold 6.61 electrons, and dxy + dx²−y² − (dxz + dyz)/2 − dz² is −0.07, with z along the axis of Vzz. These counts move charge from anions to cations, so they compare only between sites with like neighbours, and to about 0.03 electron. A positive imbalance makes Vzz more positive, but uneven p orbitals, which aren't counted, often outweigh it.", "The gradient at Ir is less sure than the known error says.", "The gradients are those of the magnetic state, whose order, uneven filling of the orbitals or slight distortion can give a site a gradient or an asymmetry that the structure's symmetry forbids. Where it makes a site's atoms differ, the largest is given. Vzz runs from −6.69 to −6.29 at O. An NQR line leaves out the hyperfine field of that order, which would split it.", "The remaining notes are on the crystal's structure and ground state.", "The magnetic order is undecided, since the states that were compared may fill their orbitals differently.", "In its magnetic order, a distortion strains the crystal by up to 0.3%, which is averaged out in the structure that is given.", "The electrons with a U may settle in several states, and this is the lowest that a search found in this cell.", "The ground state's band edges weren't searched for again with spin–orbit coupling, so its gap with that may be too wide.", "The crystal has moments on Ir, which has no U, and in our tests on such compounds so narrow a gap in r²SCAN+U was typically a seventh of HSE06's."]}, "run_times": {"this_property": ["r²SCAN+U single point with electric field gradients (36 atoms, 160 k-points, spin-polarised): 3.1 min on 16 vCPUs (Intel Xeon).", "r²SCAN+U single point (36 atoms, 160 k-points, spin-polarised): 87 s on 16 vCPUs (AMD EPYC).", "Together these used 74 vCPU-minutes."]}}